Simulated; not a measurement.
{"formula": "GaN", "crystal": "GaN", "space_group": "P6_3mc", "property": "how much a point defect lowers the lattice thermal conductivity", "of": {"defect": "F on N's site", "site": "2b (0.3333, 0.6667, 0.3768)", "charge": 0, "unpaired_electrons": 0, "guest's_distance_from_that_site_in_r²SCAN_Å": 1.02, "masses_amu": {"F": 19.0, "N": 14.0}, "1e20_per_cm3_as_percent_of_the_atoms": 0.11}, "series": ["Defects on N's site in GaN, at a charge of 0, as scatterers of heat", "F on N's site in GaN, at each charge, as a scatterer of heat", "F on N's site in different crystals, at a charge of 0, as a scatterer of heat"], "method": {"programs": "VASP 6.6.1 for the forces, phono3py 4.13 for three-phonon scattering and the Boltzmann equation, FourPhonon 1.3 for four-phonon scattering, and our own scripts for the sum over the three lowest branches, isotope scattering (by Tamura's formula), relaxations, force constants and T-matrix", "steps": ["The defect's spin and starting structure were taken from a separate search of ours in VASP, among several structures. By that search's energies in r²SCAN, set against HSE06's band edges, this is its stable charge for Fermi levels from 2.66 to 3.21 eV above the valence-band top, in a gap of 3.21 eV.", "It was relaxed in r²SCAN in supercells of 72 and 192 sites, and from r²SCAN's structure in HSE06 and in PBEsol in 72, each at that method's own lattice constants. Since one k-point can distort a defect in the small supercell, r²SCAN relaxed it there with 3 symmetric ones, and the force that one alone then leaves was taken out of the other two methods' relaxations. Its distances and stretching constants are given for the large supercell in r²SCAN, and for the small one in the other two.", "In each of those, force constants were calculated for the guest and its first neighbours, and for any far-moved or spin-bearing atoms and their neighbours, by moves of ±0.02 Å, with symmetry used for equivalent atoms. In r²SCAN's small supercell that was done for the nearest 21 atoms, out to about the second neighbours, and every method takes the outer ones' part from there. HSE06 and PBEsol take the change from the small supercell to the large one from r²SCAN. Further out, to about 9 Å, the change in the force constants comes from the defect's strain and the pure crystal's third-order constants.", "Each phonon's rate of scattering is the T-matrix's, which holds to all orders for one defect in an endless crystal (after Mingo and others, 2010). It's averaged over the defect's orientations, multiplied by the concentration, and added to the phonon's other rates. A rate that is given for a frequency is a weighted mean over the phonons within about 12% of it, each scaled to it as the fourth power (or within about 20% and as the square, for the pure crystal's). So near a sharp resonance it can be far from the rate at that very frequency. Mass and bonds interfere, so their separate parts don't add up to the whole. A resonance here is a frequency at which one scattering channel's phase shift rises through an odd multiple of π/2, where that channel scatters as strongly as it can. It may be sharp or very broad, and is counted only if the shift goes on by at least 0.1π before it falls back. The shifts are found with the crystal's spectrum smoothed over about 0.2% of its highest frequency, so a resonance that needs a sharper feature of that spectrum, such as a flat band's edge, isn't counted. In 200 tests on coarser grids of frequencies and wavevectors, 96% gave the same result within 3%. In the others the lowest resonance moved by up to 60%, or was found on only one grid.", "The pure crystal was relaxed in each method, at 0 K and with no thermal expansion. HSE06's was relaxed in r²SCAN with the hybrid's change in the forces and stress added, as found in a supercell of 72 atoms.", "Its harmonic force constants come from moving each atom by ±0.02 Å, in r²SCAN in a supercell of 192 atoms. HSE06's and PBEsol's are those, plus the method's own difference from r²SCAN in 72 atoms. Each supercell has one k-point, away from Γ, and a cutoff of 420 eV. The dipoles' long-range part has VASP's Born charges in PBEsol, and the electronic permittivity in r²SCAN from our DFT code. It's multiplied by 1.05 in HSE06 and 0.91 in PBEsol, as fitted to their distant force constants.", "Its third- and fourth-order constants were fitted to the forces in small, randomly shaken supercells, in r²SCAN and in PBEsol. HSE06 has no fit of its own. It takes r²SCAN's, with the third order multiplied by 0.99, the ratio of the two methods' cubic forces in one shaken supercell.", "The conductivity is the lattice's alone, with three-phonon, four-phonon and natural isotope scattering, and is a mean over directions unless one is named. Relaxation times were summed over a mesh of 10,935 wavevectors, except in the three lowest branches, which our own script summed over 6,000 distinct ones that crowd towards Γ. There the three- and four-phonon rates are interpolated, with the three-phonon ones near Γ calculated on meshes two and four times as fine. For longer waves than were calculated, both are taken to fall as the square of the frequency. What the full solution of the Boltzmann equation adds to the relaxation times' result was taken from a mesh of 2,025 wavevectors, and the tunnelling between branches was added."], "known_error": "This method missed our pass mark against measurements at 300 K. For 11 impurities that give few free carriers, r²SCAN's added thermal resistivity is typically off by a factor of 1.6, either way, where the mark was 1.5. The worst three are off by 2.5 to 3, and the conductivity itself typically by 22%. Of 21 pairs of their samples that differ clearly, 15 are in the right order. A twelfth impurity gave no result. The change in the force constants is cut off beyond the nearest atoms, in every method alike. Against r²SCAN's own forces for a frozen sound wave, on ten dopants, that put the bonds' part of the scattering off by about 10% in the middle of the acoustic band, and by a typical factor of 1.5 (2.7 at worst) at the lowest frequencies tested, either way. Against published calculations of 12 defects, r²SCAN's added resistivity is within 40% for nine. For three shallow dopants it's about two to four times smaller than theirs, which we haven't explained."}, "results": {"r²SCAN": {"mean_conductivity_at_300_K_W_per_m_K": {"pure": 236, "1e17 per cm³": 235, "1e18 per cm³": 224, "1e19 per cm³": 172, "1e20 per cm³": 74.1, "1e21 per cm³": 21.6}, "defects_per_cm3_that_lower_it_by": {"a tenth": 2.2e+18, "half": 3.5e+19}, "with_1e20_defects_per_cm3": {"fall_at_300_K_percent": 69, "added_thermal_resistivity_at_300_K_m_K_per_kW": 9.3, "conductivity_at_300_K_with_part_of_the_scattering_W_per_m_K": {"the change of mass alone": 235, "the change of the bonds alone": 73.9}, "other_conductivities_W_per_m_K": {"across c, at 300 K": {"pure": 234, "with_defects": 72.7}, "along c, at 300 K": {"pure": 241, "with_defects": 76.8}, "at 200 K": {"pure": 388, "with_defects": 94.5}, "at 400 K": {"pure": 169, "with_defects": 62.4}, "at 600 K": {"pure": 106, "with_defects": 48.4}, "with boundaries that limit free paths to 20 nm, at 300 K": {"pure": 21.3, "with_defects": 15.7}, "with boundaries that limit free paths to 100 nm, at 300 K": {"pure": 61.5, "with_defects": 31.1}, "with boundaries that limit free paths to 1000 nm, at 300 K": {"pure": 147, "with_defects": 47.3}}, "below_which_half_of_the_heat_is_carried_by_relaxation_times_at_300_K": {"frequency_THz": {"pure": 3.5}, "free_path_nm": {"pure": 350}}, "mean_scattering_rates_of_phonons_at_300_K_per_ns": {"1 THz": {"by_the_defects": 0.67, "by_their_mass_alone": 0.00022, "by_their_bonds_alone": 0.65, "in_the_pure_crystal": 1.3}, "1.5 THz": {"by_the_defects": 7.7, "by_their_mass_alone": 0.0011, "by_their_bonds_alone": 6.7, "in_the_pure_crystal": 2.2}, "2 THz": {"by_the_defects": 170, "by_their_mass_alone": 0.0035, "by_their_bonds_alone": 140, "in_the_pure_crystal": 3.9}, "3 THz": {"by_the_defects": 99, "by_their_mass_alone": 0.018, "by_their_bonds_alone": 100, "in_the_pure_crystal": 12}, "4 THz": {"by_the_defects": 58, "by_their_mass_alone": 0.072, "by_their_bonds_alone": 57, "in_the_pure_crystal": 30}, "6 THz": {"by_the_defects": 65, "by_their_mass_alone": 0.11, "by_their_bonds_alone": 67, "in_the_pure_crystal": 27}}}, "lowest_resonance": {"frequency_THz": 2.0}, "the_guest's_neighbours": [{"to": "1 Ga", "distance_Å": 1.93, "stretching_constant_eV_per_Å2": 6.5}, {"to": "1 Ga", "distance_Å": 1.97, "stretching_constant_eV_per_Å2": 4.7}, {"to": "1 Ga", "distance_Å": 2.23, "stretching_constant_eV_per_Å2": 1.2}, {"to": "1 N", "distance_Å": 2.53, "stretching_constant_eV_per_Å2": 4.0}, {"to": "1 N", "distance_Å": 2.56, "stretching_constant_eV_per_Å2": 3.8}, {"to": "1 Ga", "distance_Å": 2.81, "stretching_constant_eV_per_Å2": 1.2}], "N's_neighbours_in_the_pure_crystal": [{"to": "4 Ga", "distance_Å": 1.95, "stretching_constant_eV_per_Å2": 8.2}], "principal_stiffnesses_against_moving_that_atom_alone_eV_per_Å2": {"F": [2.9, 7.0, 13.2], "N in the pure crystal": [19.4, 19.4, 19.5]}}, "HSE06": {"mean_conductivity_at_300_K_W_per_m_K": {"pure": 234, "1e17 per cm³": 233, "1e18 per cm³": 222, "1e19 per cm³": 172, "1e20 per cm³": 76.2, "1e21 per cm³": 22.7}, "defects_per_cm3_that_lower_it_by": {"a tenth": 2.3e+18, "half": 3.7e+19}, "with_1e20_defects_per_cm3": {"fall_at_300_K_percent": 68, "added_thermal_resistivity_at_300_K_m_K_per_kW": 8.9, "conductivity_at_300_K_with_part_of_the_scattering_W_per_m_K": {"the change of mass alone": 233, "the change of the bonds alone": 76.1}, "other_conductivities_W_per_m_K": {"across c, at 300 K": {"pure": 235, "with_defects": 75.7}, "along c, at 300 K": {"pure": 234, "with_defects": 77.1}, "at 200 K": {"pure": 390, "with_defects": 98.1}, "at 400 K": {"pure": 167, "with_defects": 63.8}, "at 600 K": {"pure": 104, "with_defects": 49.0}, "with boundaries that limit free paths to 20 nm, at 300 K": {"pure": 21.5, "with_defects": 15.9}, "with boundaries that limit free paths to 100 nm, at 300 K": {"pure": 60.9, "with_defects": 31.3}, "with boundaries that limit free paths to 1000 nm, at 300 K": {"pure": 144, "with_defects": 47.5}}, "below_which_half_of_the_heat_is_carried_by_relaxation_times_at_300_K": {"frequency_THz": {"pure": 3.4}, "free_path_nm": {"pure": 370}}, "mean_scattering_rates_of_phonons_at_300_K_per_ns": {"1 THz": {"by_the_defects": 0.63, "by_their_mass_alone": 0.00021, "by_their_bonds_alone": 0.61, "in_the_pure_crystal": 1.2}, "1.5 THz": {"by_the_defects": 6.7, "by_their_mass_alone": 0.0011, "by_their_bonds_alone": 5.8, "in_the_pure_crystal": 2.1}, "2 THz": {"by_the_defects": 150, "by_their_mass_alone": 0.0033, "by_their_bonds_alone": 110, "in_the_pure_crystal": 3.9}, "3 THz": {"by_the_defects": 100, "by_their_mass_alone": 0.017, "by_their_bonds_alone": 110, "in_the_pure_crystal": 12}, "4 THz": {"by_the_defects": 57, "by_their_mass_alone": 0.063, "by_their_bonds_alone": 56, "in_the_pure_crystal": 30}, "6 THz": {"by_the_defects": 64, "by_their_mass_alone": 0.1, "by_their_bonds_alone": 66, "in_the_pure_crystal": 29}}}, "lowest_resonance": {"frequency_THz": 2.1}, "the_guest's_neighbours": [{"to": "1 Ga", "distance_Å": 1.92, "stretching_constant_eV_per_Å2": 6.2}, {"to": "1 Ga", "distance_Å": 2.0}, {"to": "1 Ga"}, {"to": "1 N", "distance_Å": 2.53, "stretching_constant_eV_per_Å2": 4.2}, {"to": "1 N", "distance_Å": 2.57, "stretching_constant_eV_per_Å2": 3.8}, {"to": "1 Ga", "distance_Å": 2.83, "stretching_constant_eV_per_Å2": 1.1}], "N's_neighbours_in_the_pure_crystal": [{"to": "3 Ga", "distance_Å": 1.94, "stretching_constant_eV_per_Å2": 8.1}, {"to": "1 Ga", "distance_Å": 1.95, "stretching_constant_eV_per_Å2": 7.6}], "principal_stiffnesses_against_moving_that_atom_alone_eV_per_Å2": {"F": [2.7, 7.0, 12.9], "N in the pure crystal": [19.4, 19.7, 19.7]}}, "PBEsol": {"mean_conductivity_at_300_K_W_per_m_K": {"pure": 221, "1e17 per cm³": 220, "1e18 per cm³": 210, "1e19 per cm³": 164, "1e20 per cm³": 74.5, "1e21 per cm³": 22.5}, "defects_per_cm3_that_lower_it_by": {"a tenth": 2.4e+18, "half": 4e+19}, "with_1e20_defects_per_cm3": {"fall_at_300_K_percent": 66, "added_thermal_resistivity_at_300_K_m_K_per_kW": 8.9, "conductivity_at_300_K_with_part_of_the_scattering_W_per_m_K": {"the change of mass alone": 220, "the change of the bonds alone": 74.4}, "other_conductivities_W_per_m_K": {"across c, at 300 K": {"pure": 220, "with_defects": 73.6}, "along c, at 300 K": {"pure": 223, "with_defects": 76.4}, "at 200 K": {"pure": 367, "with_defects": 96.8}, "at 400 K": {"pure": 157, "with_defects": 62.0}, "at 600 K": {"pure": 97.0, "with_defects": 47.2}, "with boundaries that limit free paths to 20 nm, at 300 K": {"pure": 20.6, "with_defects": 15.3}, "with boundaries that limit free paths to 100 nm, at 300 K": {"pure": 58.6, "with_defects": 30.6}, "with boundaries that limit free paths to 1000 nm, at 300 K": {"pure": 138, "with_defects": 47.0}}, "below_which_half_of_the_heat_is_carried_by_relaxation_times_at_300_K": {"frequency_THz": {"pure": 3.4}, "free_path_nm": {"pure": 350}}, "mean_scattering_rates_of_phonons_at_300_K_per_ns": {"1 THz": {"by_the_defects": 0.63, "by_their_mass_alone": 0.00024, "by_their_bonds_alone": 0.62, "in_the_pure_crystal": 1.3}, "1.5 THz": {"by_the_defects": 6.7, "by_their_mass_alone": 0.0012, "by_their_bonds_alone": 6.1, "in_the_pure_crystal": 2.4}, "2 THz": {"by_the_defects": 140, "by_their_mass_alone": 0.0038, "by_their_bonds_alone": 120, "in_the_pure_crystal": 4.1}, "3 THz": {"by_the_defects": 76, "by_their_mass_alone": 0.02, "by_their_bonds_alone": 83, "in_the_pure_crystal": 13}, "4 THz": {"by_the_defects": 53, "by_their_mass_alone": 0.084, "by_their_bonds_alone": 51, "in_the_pure_crystal": 33}, "6 THz": {"by_the_defects": 64, "by_their_mass_alone": 0.099, "by_their_bonds_alone": 67, "in_the_pure_crystal": 29}}}, "lowest_resonance": {"frequency_THz": 2.1}, "the_guest's_neighbours": [{"to": "1 Ga", "distance_Å": 1.93, "stretching_constant_eV_per_Å2": 6.1}, {"to": "1 Ga", "distance_Å": 2.03, "stretching_constant_eV_per_Å2": 3.2}, {"to": "1 Ga", "distance_Å": 2.14, "stretching_constant_eV_per_Å2": 1.9}, {"to": "1 N", "distance_Å": 2.53, "stretching_constant_eV_per_Å2": 3.7}, {"to": "1 Ga", "distance_Å": 2.83, "stretching_constant_eV_per_Å2": 1.1}], "N's_neighbours_in_the_pure_crystal": [{"to": "4 Ga", "distance_Å": 1.95, "stretching_constant_eV_per_Å2": 7.9}], "principal_stiffnesses_against_moving_that_atom_alone_eV_per_Å2": {"F": [3.0, 6.3, 12.0], "N in the pure crystal": [18.3, 18.5, 18.5]}}}, "structure": {"host": {"cell_in_Å": {"r²SCAN": {"a": 3.189, "c": 5.193}, "HSE06": {"a": 3.184, "c": 5.18}, "PBEsol": {"a": 3.181, "c": 5.182}}, "sites_in_r²SCAN": [["Ga", "2b", 0.3333, 0.6667, 0.0], ["N", "2b", 0.3333, 0.6667, 0.3768]], "starting_structure": "a calculated one from the Materials Project"}, "the_guest's_place_in_r²SCAN_as_fractions_of_the_cell": [0.273, 0.375, 0.267], "nearby_atoms_in_r²SCAN_in_Å_from_the_guest_with_x_along_a_and_y_in_the_plane_of_a_and_b": [["F", 0.0, 0.0, 0.0], ["Ga", -0.24, 0.77, -1.75], ["Ga", 1.5, -0.25, 1.26], ["Ga", -1.83, 0.08, 1.27], ["N", 1.39, -2.04, 0.58], ["N", 1.4, -0.15, -2.14], ["N", -1.86, -1.86, 0.61], ["Ga", 1.34, -1.96, -1.39], ["Ga", -0.42, 2.47, 1.26], ["N", -1.89, -0.12, -2.08], ["Ga", -1.86, -1.93, -1.35], ["N", 2.92, 0.79, 0.55], ["Ga", -0.28, -2.85, 1.21], ["Ga", 2.93, 0.8, -1.42], ["N", -0.28, 2.65, -2.05], ["N", 1.31, -0.12, 3.16]]}, "notes": {"on all the methods": ["These values are for this defect alone, spread at random, with no clusters or precipitates. The higher concentrations may be far more than the crystal can dissolve.", "In r²SCAN the guest has moved 1.0 Å off the site of the N that it replaces, so it isn't a plain substitution, and is more like an interstitial beside a vacancy.", "Spin–orbit coupling is left out.", "In r²SCAN, the added resistivity at 1e20 per cm³ changes by 1.8% without the finest mesh of wavevectors, by relaxation times, and by 2.1% if the second neighbours' own force constants come from the strain alone.", "The pure crystal's own force constants and scattering rates were calculated once beforehand, in 599 core-hours, which the runs below leave out."], "on r²SCAN": ["The guest is held so loosely that it would move by 0.17 Å (root mean square) along its softest direction at 300 K, against 0.06 Å in the pure crystal. Harmonic force constants describe that poorly, so these values are rough."], "on HSE06": ["The guest is held so loosely that it would move by 0.17 Å (root mean square) along its softest direction at 300 K, against 0.06 Å in the pure crystal. Harmonic force constants describe that poorly, so these values are rough."]}, "run_times": ["r²SCAN relaxation in VASP, 4 runs (72 to 192 atoms): 894 to 2,001 s each on 32 vCPUs (AMD EPYC, Intel Xeon).", "r²SCAN relaxation in VASP (72 atoms): 187 s on 16 vCPUs (AMD EPYC).", "r²SCAN force constants in VASP, 6 runs (72 atoms): 798 to 2,431 s each on 16 vCPUs (AMD EPYC, Intel Xeon).", "the change in the force constants, and the supercell's stability, 4 runs: 2 s each on 4 vCPUs (AMD EPYC, Intel Xeon).", "r²SCAN force constants in VASP, 8 runs (192 atoms): 1,899 to 5,167 s each on 32 vCPUs (AMD EPYC, Intel Xeon).", "the T-matrix, and the Boltzmann equation in phono3py, 3 runs: 185 to 269 s each on 16 vCPUs (AMD EPYC, Intel Xeon).", "the scattering's phase shifts, for any resonances, 3 runs: 65 to 68 s each on 16 vCPUs (AMD EPYC, Intel Xeon).", "HSE06 relaxation in VASP (72 atoms): 751 s on 32 vCPUs (AMD EPYC).", "HSE06 force constants in VASP, 8 runs (72 atoms): 1,300 to 2,127 s each on 32 vCPUs (AMD EPYC, Intel Xeon).", "PBEsol relaxation in VASP (72 atoms): 378 s on 16 vCPUs (AMD EPYC).", "PBEsol force constants in VASP (72 atoms): 1,827 s on 16 vCPUs (AMD EPYC)."]}